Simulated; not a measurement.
{"formula": "PdGeTe3", "space_group": "C2/m", "property": "electric field gradients and quadrupole couplings", "method": {"name": "r²SCAN+rVV10", "program": "dft", "known_error": "In our tests on 74 crystals, 83 quadrupole couplings of various elements lay typically 10% from the measured ones, and within 25% four times in five, though small ones can be far off."}, "notes": ["The gradients are for atoms at rest. Vzz is the tensor's principal value of largest size. A coupling is the size of eQVzz/h, for the isotope's tabulated quadrupole moment Q (Stone, IAEA, INDC(NDS)-0833, 2021). A site's number counts its element's sites in the structure's order.", "Spin–orbit coupling is left out, which can move the gradients at and beside Te. In our tests it moved some heavy elements' by next to nothing, and Bi's in Bi₂Se₃ by over half.", "The remaining notes are on the crystal's structure and ground state.", "Without spin–orbit coupling, a narrow gap in r²SCAN+rVV10 of a compound of Sb, Te, Hg or Tl can be too wide as well as too narrow."], "caution": "Some of these results are doubtful; see the notes after them.", "values": {"sites": {"Pd": {"Vzz_1e21_V_per_m2": null}, "Ge": {"Vzz_1e21_V_per_m2": -1.09, "asymmetry": 0.03, "Vzz_axis": "at 87° to its shortest bond (to Te)", "isotope": "73Ge", "quadrupole_coupling_size_MHz": 5.17, "highest_NQR_line_MHz": 0.862}, "Te1": {"Vzz_1e21_V_per_m2": -67.9, "asymmetry": 0.28}, "Te2": {"Vzz_1e21_V_per_m2": 35.5, "asymmetry": 0.01}, "Te3": {"Vzz_1e21_V_per_m2": 35.8, "asymmetry": 0.17}}}, "structure": {"cell": {"a": 15.896, "b": 3.938, "c": 9.96, "beta": 104.41}, "sites": [["Pd", "4i", 0.1203, 0, 0.4692], ["Ge", "4i", 0.4112, 0, 0.1941], ["Te", "4i", 0.1322, 0, 0.979], ["Te", "4i", 0.3097, 0, 0.3638], ["Te", "4i", 0.4207, 0, 0.7083]], "relaxed_in": "r²SCAN+rVV10", "starting_structure": "a calculated one from the Alexandria database"}, "ground_state": {"method": "r²SCAN+rVV10", "program": "dft", "energy_above_hull_meV_per_atom": 82, "magnetic_order": "none"}, "notes_on_the_results": {"notes": ["In 10²¹ V/m², Vzz comes out as +0.84 (asymmetry 0.96) at Pd. That isn't given as a value, since it's what is left of large parts that cancel, on which our codes have disagreed.", "By Löwdin's projections, Ge's p orbital along the axis of Vzz holds 0.84 electrons, and the two across it 0.82 each on average. These counts move charge from anions to cations, so they compare only between sites with like neighbours, and to about 0.03 electron. In our tests an imbalance of under 0.2 electron followed the gradient poorly.", "Where the asymmetry is near 1, Vzz's sign and axis say little.", "The remaining notes are on the crystal's structure and ground state.", "The crystal's relaxation moved far from the starting structure."]}, "run_times": {"this_property": ["r²SCAN+rVV10 single point with electric field gradients (10 atoms, 120 k-points): 36 s on 4 vCPUs (AMD EPYC).", "r²SCAN+rVV10 single point (10 atoms, 120 k-points): 45 s on 4 vCPUs (AMD EPYC).", "Together these used 5.4 vCPU-minutes."]}}